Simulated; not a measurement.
{"material": "amorphous Sb₂₂Ge₂₀Se₃₁Te₂₇", "family": "infrared chalcogenide glasses", "design": {"base": "Sb", "second": "Ge", "second_percent": 20, "third": "Se", "third_percent": 31, "fourth": "Te", "fourth_percent": 27}, "nominal_atomic_percent": {"Ge": 20.0, "Sb": 22.0, "Se": 31.0, "Te": 27.0}, "method": "One cell of this glass, which learned potentials quenched from the melt and DFT then relaxed. One cell's values scatter about the glass's. The melts were cooled under a load, which was chosen to bring six trial glasses near their measured densities. So fast a quench leaves more disorder than a real glass has, and the composition may really crystallise or unmix. VASP then calculated the cells in r²SCAN+rVV10 at one k-point, without spin. A cell counts as relaxed if no force is over 0.15 eV/Å. A learned potential proposes how the ions follow a strain or a field, and directions in which it slides are pinned. That can leave one cell's modulus a fifth too high. The moduli are Voigt's averages, an upper bound. Neighbours are counted within 0.4 Å of the sum of their covalent radii but not across four-membered rings, and their means are over the atoms. The mean bond length averages each kind of bond's median. The formation energy is from the elements' crystals and molecules, whose runs had their own cutoff and k-meshes, with no correction. The electrons' responses are plain r²SCAN's. The spectrum is of independent electrons on a finer mesh, with the empty bands raised by HSE06's shift. Tauc's line is fitted where α is 100,000 to 400,000 per cm. The index is at 1550 nm, from that spectrum alone. The index leaves out the defects' absorption, below the Tauc gap or under 0.25 eV in r²SCAN. A nearly gapless cell's index can be a fifth from the others'.", "check_against_measurements": {"summary": "Against measurements on chalcogenide films and glasses, this method's mean error, and its root-mean-square error in a change, were: density 3% low and 4% (32 cases, and 1 with no value); Young's modulus 14% low and 20% (32 cases); index 7% high and 11% (18 cases); dielectric constant κ 4% high and 24% (8 cases, and 2 with no value); Tauc gap 22% low and 29% (27 cases). Over amorphous materials of all sorts, they were 1% high and 2% for 50 bond lengths, and 1% high and 13% for 53 coordination numbers. Between like materials the Tauc gap did no better than predicting no change. There were too few cases to judge dielectric constant κ. No formation energy or thermal conductivity was compared.", "properties": {"density": {"bar": "met", "least_change_taken_as_resolved": "10%"}, "Young's modulus": {"bar": "missed, with an error in a change of 20%, against a bar of 13% and 44% for predicting no change", "least_change_taken_as_resolved": "22%"}, "refractive index": {"bar": "missed, with an error in a change of 11%, against a bar of 3.5% and 22% for predicting no change", "least_change_taken_as_resolved": "13%"}, "mean bond length": {"bar": "missed, with an error in a change of 2.7% among films, against a bar of 2% and 22% for predicting no change", "least_change_taken_as_resolved": "4%"}, "mean coordination number": {"bar": "missed, with an error in a change of 13% (15% among films), against a bar of 10% and 69% for predicting no change", "least_change_taken_as_resolved": "17%"}}, "failed": {"Tauc gap, between like materials": "an error in a change of 29%, against a bar of 9% and 24% for predicting no change"}}, "atoms_in_the_cell": {"Ge": 20, "Sb": 22, "Se": 31, "Te": 27}, "density_g_per_cm3": 5.358, "youngs_modulus_gpa": 21.604, "mean_coordination": 2.62, "mean_bond_length_angstrom": 2.688, "formation_energy_ev_per_atom": -0.082, "static_dielectric_constant": 24.664, "refractive_index": 3.873, "tauc_gap_ev": 0.87, "bulk_modulus_gpa": 16.403, "shear_modulus_gpa": 8.436, "electronic_dielectric_constant": 12.789, "hse06_gap_between_levels_at_gamma_ev": 1.085, "failures": [], "structure_from_the_learned_potential": {"cubic_cell_side_angstrom": 14.513, "positions_angstrom": {"Ge": [[5.678, 12.823, 3.242], [0.146, 14.185, 3.014], [12.412, 7.796, 2.276], [1.263, 5.412, 7.222], [7.36, 7.56, 12.266], [11.527, 0.13, 7.847], [2.047, 0.434, 13.847], [8.701, 7.65, 4.059], [13.211, 3.434, 8.137], [9.36, 11.699, 7.128], [3.394, 3.331, 5.356], [3.93, 7.54, 0.973], [7.786, 11.283, 10.899], [0.579, 0.942, 6.652], [0.586, 2.825, 1.995], [11.271, 8.938, 11.574], [5.182, 13.372, 8.771], [3.749, 6.065, 12.071], [10.76, 5.596, 13.528], [6.148, 2.115, 7.006]], "Sb": [[6.702, 5.114, 9.097], [0.277, 6.596, 14.169], [3.416, 12.512, 11.292], [10.916, 2.753, 14.181], [11.032, 10.158, 13.94], [7.27, 2.737, 12.577], [5.72, 10.252, 5.664], [8.746, 0.314, 9.368], [13.906, 0.462, 10.644], [12.459, 0.177, 0.464], [8.357, 4.189, 5.204], [8.845, 0.157, 4.437], [3.38, 3.585, 0.044], [2.094, 10.115, 3.641], [12.612, 10.167, 4.866], [5.481, 6.208, 4.812], [0.198, 10.889, 12.452], [13.362, 8.389, 8.51], [7.314, 10.542, 0.315], [10.647, 5.34, 8.9], [2.742, 8.926, 7.968], [7.444, 0.454, 0.823]], "Se": [[3.89, 9.832, 1.892], [2.086, 0.75, 2.094], [9.007, 11.847, 13.238], [13.864, 12.557, 1.524], [1.459, 7.1, 9.243], [13.034, 1.454, 2.838], [7.067, 14.28, 7.262], [10.217, 5.928, 4.632], [9.874, 2.502, 3.934], [0.237, 13.374, 5.186], [12.657, 5.488, 7.117], [4.464, 1.316, 13.818], [12.725, 10.291, 10.238], [13.657, 7.843, 4.301], [7.484, 11.574, 4.246], [5.349, 5.145, 13.636], [9.868, 12.447, 9.517], [12.667, 1.857, 6.405], [9.496, 13.802, 2.035], [13.628, 8.922, 0.518], [5.015, 6.916, 10.232], [1.517, 11.123, 10.235], [13.64, 13.508, 8.492], [4.637, 4.1, 3.473], [11.752, 3.24, 9.984], [3.806, 4.934, 7.091], [0.942, 3.424, 8.757], [9.118, 3.561, 7.6], [3.984, 1.203, 6.198], [10.998, 13.204, 5.874], [5.701, 12.642, 0.839]], "Te": [[3.405, 12.501, 4.558], [8.227, 3.426, 0.746], [2.55, 8.197, 13.102], [9.261, 7.904, 14.407], [5.56, 2.654, 9.653], [2.223, 0.536, 10.786], [12.281, 5.34, 1.35], [6.045, 0.923, 3.278], [0.385, 10.298, 7.026], [6.732, 7.14, 2.396], [1.787, 6.231, 2.017], [12.478, 6.624, 11.603], [0.887, 3.248, 4.838], [9.618, 0.976, 12.421], [10.364, 9.484, 2.958], [13.982, 2.178, 13.611], [7.638, 8.266, 6.39], [1.892, 4.206, 12.167], [6.001, 10.81, 8.497], [6.568, 13.912, 11.109], [2.387, 12.165, 13.949], [12.733, 12.98, 12.354], [8.582, 4.947, 11.317], [2.912, 7.795, 5.247], [5.726, 9.885, 12.658], [8.993, 8.649, 10.296], [10.974, 9.315, 6.99]]}}, "structure_relaxed_by_dft": {"cubic_cell_side_angstrom": 14.591, "positions_angstrom": {"Ge": [[5.745, 12.855, 3.414], [0.427, 14.062, 3.098], [12.642, 7.983, 2.182], [1.285, 5.383, 7.231], [7.444, 7.612, 12.242], [11.573, 0.008, 7.851], [2.086, 0.557, 14.152], [8.544, 8.331, 4.581], [13.146, 3.438, 8.019], [9.336, 11.721, 7.15], [3.423, 3.231, 5.457], [3.943, 7.731, 0.834], [7.855, 11.292, 10.994], [0.553, 0.769, 6.834], [0.935, 2.71, 2.196], [11.303, 8.933, 11.562], [5.22, 13.617, 9.001], [3.856, 6.168, 12.157], [10.794, 5.589, 13.695], [6.185, 2.08, 7.017]], "Sb": [[6.746, 5.111, 9.186], [0.315, 6.529, 14.251], [3.359, 12.863, 11.304], [11.083, 2.518, 14.572], [11.084, 10.136, 13.968], [7.394, 2.908, 12.669], [5.598, 10.296, 6.049], [8.755, 0.281, 9.448], [13.822, 0.56, 10.517], [12.991, 0.31, 0.225], [8.388, 4.326, 4.759], [9.075, 0.465, 4.448], [3.529, 3.574, 14.561], [1.881, 10.471, 3.445], [12.583, 10.338, 4.806], [5.369, 6.21, 5.047], [0.172, 11.114, 12.448], [13.387, 8.29, 8.433], [7.297, 10.568, 0.462], [10.479, 5.429, 7.973], [2.77, 8.707, 7.944], [7.594, 0.484, 0.902]], "Se": [[3.763, 9.993, 1.837], [2.401, 0.577, 2.282], [9.096, 11.854, 13.527], [0.064, 12.089, 1.861], [1.339, 6.984, 9.262], [13.422, 1.261, 2.783], [7.15, 14.314, 7.367], [10.008, 6.313, 5.003], [10.161, 2.722, 3.701], [0.234, 13.354, 5.322], [12.744, 5.333, 6.643], [4.516, 1.203, 13.855], [12.884, 10.184, 10.223], [13.804, 8.073, 4.245], [7.43, 11.538, 4.535], [5.425, 5.274, 13.777], [9.85, 12.466, 9.583], [12.752, 1.683, 6.383], [9.623, 13.914, 2.177], [13.966, 8.93, 0.411], [5.11, 6.971, 10.277], [1.549, 11.343, 10.265], [13.74, 13.495, 8.484], [4.592, 4.059, 3.575], [11.465, 3.53, 9.64], [3.743, 4.717, 7.312], [0.757, 3.409, 8.793], [8.944, 3.464, 7.178], [4.026, 1.077, 6.26], [10.996, 13.175, 5.877], [5.79, 12.663, 0.991]], "Te": [[3.403, 12.62, 4.625], [7.96, 3.492, 0.814], [2.427, 8.23, 13.037], [9.338, 7.848, 14.4], [5.65, 2.597, 9.69], [2.029, 0.733, 10.893], [12.299, 5.524, 1.477], [6.16, 0.909, 3.372], [0.405, 10.138, 7.059], [6.706, 7.295, 2.79], [1.952, 6.189, 1.938], [12.481, 6.633, 11.822], [0.905, 3.092, 4.904], [9.649, 1.057, 12.644], [10.682, 9.661, 2.695], [13.721, 2.657, 13.418], [7.108, 8.108, 6.978], [2.122, 4.239, 12.116], [5.757, 10.983, 8.86], [6.699, 13.951, 11.295], [2.424, 12.407, 13.955], [12.738, 13.134, 12.208], [8.741, 4.969, 11.269], [2.9, 7.784, 5.224], [5.751, 9.865, 12.857], [9.06, 8.651, 10.213], [10.912, 9.354, 6.919]]}}, "run_times": ["melt and quench on a learned NEP in LAMMPS, and an anneal on PET-MAD-S 1.6, 6 runs (100 atoms): 968 to 1,120 s each on 4 vCPUs (AMD EPYC).", "r²SCAN+rVV10 relaxation in VASP, 6 runs (100 atoms): 474 to 1,343 s each on 16 vCPUs (AMD EPYC, Intel Xeon).", "r²SCAN response to a field in VASP, 4 runs (100 atoms): 1,144 to 3,136 s each on 16 vCPUs (AMD EPYC, Intel Xeon).", "r²SCAN+rVV10 force constants in VASP, 4 runs (100 atoms): 494 to 716 s each on 16 vCPUs (AMD EPYC, Intel Xeon).", "r²SCAN+rVV10 elastic constants in VASP, 6 runs (100 atoms): 771 to 962 s each on 16 vCPUs (AMD EPYC, Intel Xeon).", "HSE06 levels in VASP, 4 runs (100 atoms): 150 to 224 s each on 16 vCPUs (AMD EPYC, Intel Xeon).", "r²SCAN optical spectrum in VASP, 4 runs (100 atoms): 440 to 1,213 s each on 16 vCPUs (AMD EPYC)."]}